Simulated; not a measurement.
{"material": "amorphous Ta₇₆Ni₁₂Si₁₂", "nominal_atomic_percent": {"Ni": 12.0, "Si": 12.0, "Ta": 76.0}, "how_its_cells_were_made": "The learned potential PET-MAD-S 1.6 cooled 6 melts of about 100 atoms (starting temperature 3000 to 3400 K) at 33 to 38 K/ps, with its pressure corrected to DFT's, to 45% of their starting temperature, and then to 300 K in a few ps. VASP, in r²SCAN at one k-point, without spin, then relaxed each glass's atoms and volume at 0 K. So fast a quench leaves more disorder than a real glass has, and the composition may really crystallise or unmix.", "cell": "Number 1 of 6. One cell's values scatter about the glass's.", "atoms_in_the_cell": {"Ni": 12, "Si": 12, "Ta": 76}, "structure": {"method": "A learned potential's quench, relaxed in r²SCAN by VASP.", "cubic_cell_side_angstrom": 11.907, "positions_angstrom": {"Ni": [[11.77, 10.74, 10.03], [11.69, 8.32, 9.51], [4.2, 9.32, 0.37], [7.04, 3.23, 1.05], [1.89, 5.1, 7.3], [11.26, 7.26, 1.59], [0.35, 1.18, 8.67], [5.89, 1.91, 11.29], [9.21, 2.21, 0.95], [9.01, 8.66, 0.83], [1.61, 0.11, 6.5], [5.07, 9.1, 7.37]], "Si": [[11.74, 4.96, 6.14], [3.01, 9.16, 8.25], [7.62, 10.58, 2.63], [6.27, 5.5, 6.15], [8.3, 1.09, 8.16], [0.7, 5.32, 11.36], [5.05, 7.16, 0.48], [5.51, 1.79, 6.28], [4.97, 6.39, 4.29], [8.7, 4.55, 0.17], [9.72, 7.98, 5.75], [2.29, 10.25, 1.39]], "Ta": [[8.76, 4.9, 9.5], [2.56, 0.15, 9.24], [1.89, 6.77, 9.35], [10.93, 4.52, 1.68], [4.91, 10.45, 9.56], [9.46, 0.46, 3.57], [7.81, 6.7, 4.29], [4.89, 10.98, 2.33], [5.53, 1.17, 8.9], [1.39, 5.93, 2.1], [0.93, 8.55, 3.24], [3.62, 8.03, 2.71], [1.13, 3.73, 3.9], [6.06, 4.57, 10.93], [0.52, 0.99, 4.42], [10.37, 6.57, 11.26], [2.57, 10.84, 4.05], [4.88, 2.32, 1.8], [8.16, 2.41, 10.49], [2.44, 1.02, 2.15], [8.95, 5.19, 6.37], [10.07, 2.99, 7.92], [6.15, 5.37, 1.96], [10.9, 3.26, 10.94], [2.22, 9.76, 10.59], [0.86, 2.64, 6.7], [4.01, 6.88, 7.02], [7.06, 8.95, 9.15], [1.46, 3.49, 9.62], [8.15, 1.94, 5.65], [5.44, 9.49, 4.74], [3.62, 4.45, 2.96], [9.91, 9.11, 3.02], [4.49, 7.63, 9.96], [4.01, 4.77, 8.9], [1.62, 3.31, 0.84], [7.23, 8.05, 6.55], [4.15, 0.02, 11.77], [6.28, 0.45, 4.22], [6.76, 9.73, 0.12], [9.57, 11.41, 0.73], [6.52, 6.19, 8.56], [1.97, 7.66, 0.2], [6.16, 3.63, 4.39], [10.2, 0.6, 9.94], [9.58, 10.01, 7.78], [4.07, 11.44, 6.69], [11.47, 10.13, 5.19], [2.55, 8.83, 5.73], [11.4, 1.86, 1.92], [10.88, 6.16, 4.02], [6.8, 11.14, 7.04], [8.4, 10.19, 5.09], [10.55, 3.04, 4.81], [3.47, 1.77, 4.62], [9.33, 7.36, 8.53], [0.03, 11.16, 2.43], [9.45, 9.43, 10.52], [0.11, 7.5, 6.79], [6.55, 8.18, 2.4], [11.67, 9.44, 0.36], [8.85, 6.45, 1.92], [7.53, 7.01, 11.21], [11.47, 5.38, 8.77], [6.82, 3.5, 7.87], [0.68, 10.15, 7.84], [8.57, 3.72, 3.03], [7.05, 0.68, 1.21], [3.33, 2.21, 7.69], [3.9, 4.23, 5.84], [0.99, 0.52, 11.64], [2.07, 6.26, 4.83], [3.65, 2.54, 10.77], [7.54, 11.55, 10.16], [10.53, 0.49, 6.58], [3.32, 5.24, 11.68]]}}, "density": {"method": "The volume that VASP's r²SCAN gave after the learned potential's quench.", "known_error": "Against 31 measured amorphous metals it was 3% high on average, and its root-mean-square error in a change was 9%.", "g_per_cm3": 14.6}, "resistivity": {"method": "Calculated by the Kubo–Greenwood formula, in r²SCAN without spin, by our plane-wave PAW DFT code, at 500 eV on a shifted 3×3×3 mesh. The formula's delta function is broadened to a half-width of 0.1 eV at 1/e of its height. The conductivity is averaged over the axes. The structure is VASP's relaxed one, with no thermal motion, so the temperature enters only by the Fermi function. Spin–orbit coupling, localisation beyond the cell, and a real sample's impurities, voids and surfaces are left out.", "known_error": "It narrowly missed our bar on 93 measured amorphous metals with under 40% of Mn, Fe and Co. It was about 10% low on average, and the root-mean-square error of the logarithm was 26% (32% among films), against 53% for one constant. By a split made afterwards, the 71 that are based on transition metals give 21% against 28%, with 83% of clearly different pairs in the right order, where our bar is 85%. All ten that measure over 300 µΩ cm came out at 0.4 to 0.7 of that. Only one of the 93 held nitrogen, and none was a boride or phosphide of an early transition metal.", "cautions": ["Some of these results are doubtful; see the notes after them."], "at_300_k_microohm_cm": 163.0, "at_other_broadenings_microohm_cm": {"0.05 eV": 171.0, "0.2 eV": 159.0, "0.4 eV": 154.0}, "notes_on_the_results": {"cautions": ["In this cell, the program found no broadening at which the conductivity is level at 300 K.", "Among the checked alloys that were calculated at 100 to 200 µΩ cm, one constant did as well as this method (22%), so a small difference from another such alloy may not be real."]}}, "density_of_states": {"method": "Our sums over the same levels, in r²SCAN without spin, by our plane-wave PAW DFT code, each broadened by exp(−x²/s²) with s = 0.15 eV, and counting both spins.", "known_error": "It wasn't checked against measurements. A measured Sommerfeld coefficient is larger than the bare one, by the electrons' coupling to vibrations and spins.", "at_the_fermi_level_per_ev_and_atom": 0.75}, "run_times": ["r²SCAN ground state and Kubo–Greenwood sums in our DFT code (100 atoms): 209 s on 16 vCPUs (AMD EPYC)."]}